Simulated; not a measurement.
{"formula": "AgPt2Se4", "space_group": "P2/m", "property": "band gap", "method": {"name": "HSE06, without phonons or spin–orbit coupling, but for the values that name the coupling", "program": "dft", "known_error": "In our tests on nine compounds of Pd, Pt or Ir without moments, none an oxide, fluoride or chloride, HSE06 missed the measured gap by 0.3 eV on average, either way."}, "notes": ["HSE06's band edges were sought on its k-mesh, at points where the ground state's bands lie at or near their edges, and where its own levels pointed to a narrower gap. So a place that symmetry doesn't fix is usually taken from those bands, and is only rough.", "The change that spin–orbit coupling makes to the gap is from HSE06 made self-consistent with it.", "Coordinates of k are in the reciprocal axes of the conventional cell."], "values": {"band_gap_eV": 0.67, "gap_type": "indirect", "valence_top_at": "zone-boundary point k = (0, 0.5, 0)", "conduction_bottom_at": "near k = (0.28, 0.5, 0.25)", "least_direct_gap_eV": 1.1, "least_direct_gap_at": "zone-boundary point k = (0.5, 0, −0.5)", "band_gap_with_spin_orbit_eV": 0.69, "least_direct_gap_with_spin_orbit_eV": 1.11}, "structure": {"cell": {"a": 6.568, "b": 7.5, "c": 7.164, "beta": 117.54}, "sites": [["Ag", "2m", 0.2319, 0, 0.4165], ["Pt", "1b", 0, 0.5, 0], ["Pt", "1h", 0.5, 0.5, 0.5], ["Pt", "2j", 0.5, 0.2556, 0], ["Se", "2m", 0.2475, 0, 0.7858], ["Se", "2n", 0.2268, 0.5, 0.7938], ["Se", "4o", 0.3003, 0.2781, 0.2257]], "relaxed_in": "r²SCAN", "starting_structure": "a calculated one, made by putting other elements into a structure from the Materials Project or the Crystallography Open Database and relaxing it with the learned potential PET-OMat"}, "ground_state": {"method": "r²SCAN", "program": "dft", "energy_above_hull_meV_per_atom": 21, "band_gap_eV": 0.19, "band_gap_with_spin_orbit_eV": 0.22, "magnetic_order": "none"}, "run_times": {"this_property": ["HSE06 single point with band energies, 2 runs (14 atoms): 18 s (20 k-points, bands at 2 k-points) and 43 s (48 k-points, bands at 8 k-points) on 16 vCPUs (AMD EPYC).", "HSE06 single point (14 atoms, 48 k-points): 32 s on 16 vCPUs (AMD EPYC).", "HSE06+SOC single point with band energies (14 atoms, 20 k-points, bands at 2 k-points): 91 s on 32 vCPUs (AMD EPYC).", "Together these used 73 vCPU-minutes."]}}